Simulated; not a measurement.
{"formula": "BaFe2F7", "space_group": "P2_1/c", "property": "relaxed structure and formation energy", "method": {"name": "r²SCAN+U (U = 2.5 eV on Fe)", "program": "dft", "known_error": "On oxides and halides with a U in our tests, it missed measured formation enthalpies by 0.03 eV per atom and volumes by 1% on average. Its competing phases and elements may have used any of our builds. Put on one zero, their energies agreed within 0.13 meV per atom in nine of ten, but about one magnetic run in fifty ended in another state."}, "notes": ["A learned potential took the relaxation's first steps, and DFT finished it. No distortion of lower symmetry was looked for, except any that an order of spins or orbitals brings, so the crystal may be unstable against one.", "The hull is built from a list of measured and predicted phases of these elements, in the same method. Most of those were relaxed by a learned potential and then loosely by DFT, which in a few left the potential's cell as it was.", "The energies of the metals with a U, and of O₂, F₂ and Cl₂, each have a shift that is fitted to measured formation enthalpies.", "In our tests on fluorides of Cr and Co, the method favoured the metal's higher valence by about 0.2 eV per metal atom, which bears on the energy above the hull.", "A label such as Fe1 counts that element's sites, in the structure's order.", "The formation energy is relative to bcc Ba, Fe's fitted energy and F₂'s fitted energy.", "The relaxed crystal is itself among the listed phases, one from the Materials Project.", "In our tests on five chlorides and bromides, the gap in r²SCAN with a U was up to 1.5 eV too narrow. We have tested no fluoride, whose gap may be several eV too narrow.", "r²SCAN+U can choose the wrong magnetic order, or give one to a crystal that really has none."], "caution": "Some of these results are doubtful; see the notes after them.", "structure": {"cell": {"a": 5.46, "b": 10.993, "c": 9.118, "beta": 95.1}, "sites": [["Ba", "4e", 0.2235, 0.1675, 0.0403], ["Fe", "4e", 0.1814, 0.5655, 0.119], ["Fe", "4e", 0.3111, 0.6205, 0.7383], ["F", "4e", 0.0179, 0.5167, 0.719], ["F", "4e", 0.1027, 0.7368, 0.2119], ["F", "4e", 0.1374, 0.0985, 0.5025], ["F", "4e", 0.2934, 0.5926, 0.5262], ["F", "4e", 0.3458, 0.6496, 0.9459], ["F", "4e", 0.3971, 0.2125, 0.7811], ["F", "4e", 0.4959, 0.5311, 0.2393]], "relaxed_in": "r²SCAN+U (U = 2.5 eV on Fe)", "before_relaxation": {"source": "a calculated one from the Materials Project", "space_group": "P2_1/c", "cell": {"a": 5.415, "b": 10.955, "c": 9.101, "beta": 94.96}, "sites": [["Ba", "4e", 0.226, 0.1629, 0.0374], ["Fe", "4e", 0.1817, 0.5658, 0.1194], ["Fe", "4e", 0.3099, 0.6227, 0.7415], ["F", "4e", 0.0092, 0.5178, 0.7257], ["F", "4e", 0.1003, 0.7262, 0.2128], ["F", "4e", 0.1433, 0.0916, 0.5041], ["F", "4e", 0.2833, 0.5914, 0.5246], ["F", "4e", 0.3406, 0.6458, 0.9565], ["F", "4e", 0.3942, 0.2135, 0.7766], ["F", "4e", 0.4908, 0.5353, 0.2396]]}}, "values": {"formation_energy_eV_per_atom": -3.113, "energy_above_hull_meV_per_atom": 0, "band_gap_eV": 0.9, "gap_is_direct": false, "least_direct_gap_eV": 2.74, "density_g_per_cm3": 4.65, "volume_Å3_per_atom": 13.63, "magnetic_order": "ferrimagnetic", "kind_of_order_is_decided_in_this_method": true, "net_moment_μB_per_formula_unit": 1.0, "dimensions_of_bonding": 3, "is_polar": false, "nearest_neighbours_Å": {"Fe–F": 1.91, "Ba–F": 2.63}, "neighbours": {"Ba": "12 F at 2.63 to 3.09 Å [distorted BaF₁₂ anticuboctahedron]", "Fe1": "6 F at 1.99 to 2.12 Å [FeF₆ octahedron, angles 80 to 100°]", "Fe2": "6 F at 1.91 to 1.97 Å [FeF₆ octahedron, angles 81 to 101°]", "F1 and F2": "2 Fe at 1.94 to 2.12 Å (129 to 131° apart) and 2 Ba at 2.89 to 3.09 Å", "F3": "2 Fe at 2.01 and 2.10 Å (100° apart) and 1 Ba at 2.63 Å", "F4": "1 Fe at 1.95 Å and 3 Ba (1 at 2.88, 1 at 2.89 and 1 at 2.95 Å)", "F5 and F7": "2 Fe at 1.91 to 2.10 Å (130 to 131° apart) and 1 Ba at 2.84 to 3.09 Å", "F6": "1 Fe at 1.91 Å and 2 Ba at 2.66 and 2.67 Å"}, "shortest_distances_of_other_pairs_Å": {"Fe–Fe": 3.15, "Ba–Fe": 3.65}, "lowest_mixture_of_other_formulas": [{"formula": "BaFeF5", "space_group": "P2_1/c", "share_of_atoms": 0.7, "formation_energy_eV_per_atom": -3.359, "structure_is_from": "the Materials Project"}, {"formula": "FeF2", "space_group": "P4_2/mnm", "share_of_atoms": 0.3, "formation_energy_eV_per_atom": -2.537, "structure_is_from": "the Materials Project"}], "energy_above_that_mixture_meV_per_atom": -1}, "notes_on_the_results": {"notes": ["Through its 12 F, Ba shares faces with 1 Ba and 2 Fe, edges with 3 Ba and 4 Fe, and corners with 2 Ba and 5 Fe. Through its 6 F, Fe1 shares edges with 2 Ba and 1 Fe, and corners with 4 Ba and 4 Fe (Fe–F–Fe 129 to 131°). Through its 6 F, Fe2 shares faces with 2 Ba, edges with 2 Ba, and corners with 1 Ba and 4 Fe (Fe–F–Fe 129 to 131°).", "Another structure of this formula, one from OQMD in space group P-1, lies 7 meV per atom above the crystal.", "Occupations of the d shells' natural orbitals, out of 1 for each spin, with U = 2.5 eV on Fe: Fe1, majority 1.00 × 3, 0.99 × 2 and minority 1.00, 0.10, 0.06, 0.03 × 2; Fe2, majority 0.99 × 5 and minority 0.21, 0.20, 0.09, 0.08 × 2.", "The electrons with a U may settle in several states, and this is the lowest that a search found in this cell.", "The band gap runs from the top of the valence bands at the zone-boundary point k = (0.5, 0, 0) in the majority spin to the bottom of the conduction bands at Γ in the other. The least direct gap within one spin lies at Γ. Here k is in the reciprocal axes of the conventional cell."]}, "run_times": {"relaxation_and_ground_state": ["The learned potential PET-OMat, first guess at the structure, which DFT may not use (40 atoms): 13 s on 4 vCPUs (AMD EPYC).", "r²SCAN+U single point, 5 runs (40 atoms, spin-polarised): from 78 s (24 k-points) to 3.6 min (96 k-points) on 4 vCPUs, summing to 13 min.", "r²SCAN+U single point, 59 runs: from 9 s (40 atoms, 12 k-points, spin-polarised, light settings) to 3.4 min (80 atoms, 36 k-points, spin-polarised) on 16 vCPUs, summing to 78 min.", "r²SCAN+U search for the lowest filling of the orbitals, 2 runs (40 atoms, 6 k-points, spin-polarised, light settings): 98 s to 18 min each on 4 vCPUs (Intel Xeon).", "r²SCAN+U relaxation, 3 runs (spin-polarised): from 75 s (40 atoms, 40 k-points, 7 steps) to 3.3 min (40 atoms, 40 k-points, 6 steps) on 16 vCPUs, summing to 6.8 min.", "r²SCAN+U single point with band energies, 2 runs (40 atoms, 72 k-points, spin-polarised): 2.6 min (bands at 24 k-points) and 3.1 min (bands at 102 k-points) on 16 vCPUs (Intel Xeon).", "Together these used 26 vCPU-hours."]}}